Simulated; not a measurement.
{"property": "adsorption energy", "adsorbate": "WCl6", "adsorbate_name": "tungsten hexachloride", "adsorbate_formula": "Cl6W", "surface": "bare C54-TiSi₂(001)", "series": ["Adsorption of compounds of W on bare C54-TiSi₂(001), changing the ligands", "Adsorption of WCl6 on bare silicides and aluminides, changing the compound"], "definition": "The energy of the slab with one adsorbate, less those of the relaxed clean slab and the free adsorbate, so that a negative one means binding. It has no zero-point, thermal or spin–orbit term.", "method": "Plane-wave PAW DFT, with a dipole correction and Gaussian smearing of 0.2 eV, extrapolated to none. r²SCAN+rVV10 relaxed the slabs at a cutoff of 570 eV with a shifted 2×2 mesh, and their energies are single points with a Γ-centred 3×3 mesh. rev-vdW-DF2, vdW-DF2 and optB88-vdW each relaxed the lowest structure and its references again, with no search of its own (so a looser form may be lower in it) and with the slab scaled to its own lattice, at 510 eV (570 for vdW-DF2 and optB88-vdW). The free adsorbate is in a box, at Γ with 0.01 eV of smearing. The DFT code's cutoffs are the middle of a smooth edge, and its single points have its search for lower electronic states. Its runs with the adsorbate are spin-polarised, with a free moment.", "slab": "The slab was cut from the bulk crystal, with 4 atomic layers. The lowest 2 are held at the bulk's places. Its cell has 32 Ti and 64 Si, and one adsorbate on one side, which is 0.64 per nm².", "search": "The learned potential PET-MAD with D3 and another learned potential proposed poses from 240 starts and 48 further moves. DFT took a few steps in 11 trials, and went on to relax 3. The search was for the whole molecule, and didn't look for its reactions, whose products may lie much lower. Starts were put in contact, so a barrier may lie between the gas and a structure here.", "known_errors": "This sort of face wasn't checked against measurements. On others r²SCAN+rVV10 mostly bound small adsorbates too strongly, with mean errors of 23% for atoms, radicals and CO on bare metals, 31% for other molecules there and 41% on bare conducting compounds. Against the RPA on its own structures, on Cu, Ru, Mo and TiN, r²SCAN+rVV10 bound molecules more strongly by 0.42 eV on average (44%, in 38 cases), and atoms and radicals by 0.45 eV (12%, in 17). rev-vdW-DF2 did so by 21% and 13%. In 70 random cases, two searches that were at least as thorough as this one differed by over 0.05 eV in five (by up to 1.2 eV, or about 50%), and in a sixth only one of them found a minimum with the molecule whole. So a lower structure is missed in a few per cent or more. In 25 cases, 1.3 to 2 times the area moved the energy by 0.02 eV on average (1%), and 0.19 at most. On ten metallic faces two more held layers moved CO's and O's energies by 0.06 eV on average (2%), and by 0.13 at most.", "notes": ["This four-layer slab takes a slight (2×1) distortion, which is calculated and not a measured one.", "The energies here count from a higher, metastable form."], "adsorption_energy_eV": {"r²SCAN+rVV10": -4.36, "rev-vdW-DF2": -3.83, "vdW-DF2": null, "optB88-vdW": -3.99}, "why_null": {"vdW-DF2": "The slab doesn't keep its form in that functional, where atoms of the clean one moved by up to 1.0 Å."}, "agreement": "The 3 functionals agree on the sign. They span 0.53 eV, or 12% of r²SCAN+rVV10's value.", "lower_product_from_another_start": {"about": "So in r²SCAN+rVV10 the whole adsorbate is at best metastable. The barrier to this wasn't calculated and may be high, and other products may lie lower.", "spin": "Unlike the main structure, this one was calculated without spin, and wasn't tested for a magnetic state.", "binding": "It is split into Cl3W (bonded to the surface's Si and Ti) and 3 × Cl (bonded to the surface's Ti). Within the adsorbate 3 W–Cl bonds opened.", "energy_from_the_same_zero_eV": {"r²SCAN+rVV10": -8.89, "rev-vdW-DF2": -8.45, "vdW-DF2": null, "optB88-vdW": -8.58}, "why_null": {"vdW-DF2": "The slab doesn't keep its form in that functional, where atoms of the clean one moved by up to 1.0 Å."}}, "log10_of_the_desorption_rate_per_s": {"about": "Only an estimate, which takes the binding energy for the barrier. Its prefactor of 1e16 per second is assumed, and could be off by two or three powers of ten. Each 0.1 eV of error in the energy is about another, and r²SCAN+rVV10 mostly binds too strongly, so the true rate is probably higher, and may lie outside the range. A reaction may come first.", "150 °C": {"r²SCAN+rVV10": -36, "range_over_the_functionals": [-36, -30]}, "300 °C": {"r²SCAN+rVV10": -22, "range_over_the_functionals": [-22, -18]}}, "in_r²SCAN+rVV10": {"geometry": {"about": "A bond here is a distance within 0.4 Å of the sum of two covalent radii, or 0.3 Å with H.", "binding": "3 of its Cl are each bonded to 1 Ti of the surface.", "bonds_to_the_surface": {"adsorbate Cl (which had bonds to 1 W) to surface Ti": {"ang": [2.38, 2.39, 2.41], "bond_index_ICOBI": [0.54, 0.52, 0.49]}}, "height_of_its_lowest_Cl_over_the_outermost_Si_and_Ti_ang": 2.44, "its_most_changed_bonds_free_and_adsorbed_ang": {"W–Cl": [[2.291, 2.642], [2.291, 2.582], [2.291, 2.534], [2.291, 2.269]]}, "largest_move_in_the_slab_but_for_H_ang": {"Ti": 0.18}, "shortest_distance_to_its_periodic_images_ang": 8.94}, "parts_of_the_energy_eV": {"straining_the_slab": 0.44, "straining_the_adsorbate": 1.68, "joining_the_two_in_those_shapes": -6.48}, "rVV10's_term_within_the_whole_eV": -0.51, "bader_charges_e": {"net_on_the_adsorbate's_atoms": -1.49, "at_its_closest_bonds_before_and_after": {"adsorbate Cl (which had bonds to 1 W)": [-0.42, -0.66], "surface Ti": [1.23, 1.37]}}, "dipole_of_the_free_adsorbate_debye": 0.0, "work_function_clean_and_covered_eV": [3.84, 5.31], "d_band_centre_of_the_clean_site_from_the_fermi_level_eV": {"Ti": 0.97}, "moments_muB": {"free_adsorbate": 0.0, "clean_slab": 0.0, "slab_with_the_adsorbate": 2.3, "of_which_on_the_adsorbate_by_hirshfeld": 2.04}, "other_relaxed_structures": [{"binding": "3 of its Cl are each bonded to 1 Ti of the surface; its W is bonded to 1 Si and 2 Ti of the surface; 1 of its Cl is bonded to 4 Ti of the surface. Within the slab 4 Si–Ti and 5 Si–Si bonds opened and 1 Si–Ti and 3 Si–Si bonds formed.", "closest_bonds": ["adsorbate Cl (which had bonds to 1 W) to surface Ti, 2.38 Å", "adsorbate Cl (which had bonds to 1 W) to surface Ti, 2.39 Å"], "spin": "Unlike the main structure, this one was calculated without spin, and wasn't tested for a magnetic state.", "energy_from_the_same_zero_eV": -3.8}], "structure": {"about": "In Å, from the slab's nearest atom, with z along the outward normal.", "cell_ang": [[12.547, 0.0, 0.0], [-1.763, 12.492, 0.0], [0.0, 0.0, 27.0]], "adsorbate": ["W 0.85 -2.51 3.73", "Cl -0.34 -4.26 2.33", "Cl 2.17 -0.91 4.63", "Cl 1.55 -4.24 5.07", "Cl -1.05 -2.20 4.94", "Cl 2.91 -3.14 2.30", "Cl -0.10 -0.49 2.33"], "nearest_atoms_of_the_slab": ["Ti 0.00 0.00 0.00", "Ti 3.51 -3.08 -0.01", "Ti -0.79 -4.63 -0.01", "Si 0.85 -2.39 -0.29", "Si -1.73 -2.26 -0.24", "Si 1.87 -5.43 -0.23", "Si 2.77 -0.48 -0.17", "Si 4.42 -5.55 -0.17", "Si -2.74 0.74 -0.19", "Si 0.02 -7.36 -0.10"]}}, "as_the_other_functionals_relaxed_it": {"rev-vdW-DF2": {"lattice_longer_by_percent": 0.6, "bond_from_its_Cl_to_Ti_ang": 2.4}, "optB88-vdW": {"lattice_longer_by_percent": 1.0, "bond_from_its_Cl_to_Ti_ang": 2.4}}, "orbital_levels_from_the_vacuum_eV": {"about": "An empty level within 1.2 eV of the vacuum is left out.", "r²SCAN+rVV10": {"free_adsorbate": {"highest_filled": -8.13, "lowest_empty": -5.73}}}, "runs_below": "They are those on the slab with its adsorbate, and any that ran out of memory. The references' had like inputs, and are left out with their warnings. The first steps were stopped after six on purpose, which the DFT code can call a failure.", "run_times": ["relaxations with a learned potential, and not DFT (103 atoms): 47 s on one shared H100.", "search for poses with the learned potential PET-MAD-S 1.6.0 and D3 (103 atoms): 1,211 s on 16 vCPUs (AMD EPYC).", "r²SCAN+rVV10 first steps from several poses in the DFT code, 4 runs (103 atoms): 166 to 2,726 s each on 8 vCPUs (AMD EPYC, Intel Xeon).", "r²SCAN+rVV10 relaxation, 3 runs (103 atoms): 295 to 472 s each on 8 vCPUs (Intel Xeon).", "r²SCAN+rVV10 single point, 2 runs (103 atoms): 1,498 to 2,076 s each on 32 vCPUs (Intel Xeon).", "r²SCAN+rVV10 relaxation (103 atoms): 406 s on 16 vCPUs (AMD EPYC).", "r²SCAN+rVV10 single point, 2 runs (103 atoms): 331 to 488 s each on 16 vCPUs (AMD EPYC, Intel Xeon).", "rev-vdW-DF2 relaxation (103 atoms): 385 s on 16 vCPUs (Intel Xeon).", "rev-vdW-DF2 single point (103 atoms): 265 s on 32 vCPUs (Intel Xeon).", "vdW-DF2 relaxation (103 atoms): 1,768 s on 16 vCPUs (Intel Xeon).", "vdW-DF2 single point (103 atoms): 589 s on 32 vCPUs (Intel Xeon).", "optB88-vdW relaxation (103 atoms): 976 s on 16 vCPUs (Intel Xeon).", "optB88-vdW single point (103 atoms): 329 s on 32 vCPUs (Intel Xeon).", "rev-vdW-DF2 relaxation (103 atoms): 359 s on 8 vCPUs (Intel Xeon).", "rev-vdW-DF2 single point (103 atoms): 53 s on 16 vCPUs (AMD EPYC).", "vdW-DF2 relaxation (103 atoms): 624 s on 8 vCPUs (Intel Xeon).", "vdW-DF2 single point (103 atoms): 81 s on 16 vCPUs (AMD EPYC).", "optB88-vdW relaxation (103 atoms): 440 s on 8 vCPUs (AMD EPYC).", "optB88-vdW single point (103 atoms): 67 s on 16 vCPUs (Intel Xeon)."]}